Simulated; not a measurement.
{"formula": "Fe0.75Mn0.25Pt", "space_group": "P4/mmm", "property": "random alloy", "of": {"alloy": "Fe1-xMnxPt", "x": 0.25}, "method": {"name": "r²SCAN on a special quasirandom cell of 64 atoms, at 0 K and without the entropy of mixing", "program": "The DFT code, and icet 4.0 for the arrangement", "known_error": "We have no test on such alloys, and in our tests on eight alloys of two metals, the mixing energy missed the measured or fitted one by 17 meV per atom on average, and by 48 in Cu–Au."}, "notes": ["In our tests on metals, r²SCAN made strong magnets' moments 14% too large on average, and gave moments to many that have no magnetic order, which can also shift a mixing energy.", "Spin–orbit coupling is left out, though it is strong on Pt, and can change or remove the moments, and with them the order and any gap.", "The distances are means over each shared site's 12 nearest atoms.", "The formation energy is relative to antiferromagnetic δ-Mn (lower in r²SCAN than its usual form), ferromagnetic bcc Fe and fcc Pt.", "Our list of phases has no other structure of this formula, so none was compared.", "r²SCAN puts the magnetic metals Cr, Fe and Co too low in energy beside many of their compounds, so one that has been made can seem unstable, most of all where that element is among its competing phases. In our tests, the formation energies of CoSb, Co₂P, Zr₂Co, HfCo₂, FeGe, FeSi and Cr₃Si lay about 0.1 to 0.2 eV per atom above measured ones, but those of Pt's alloys with Cr or Fe (CrPt₃, FePt, FePt₃ and Fe₃Pt) lay about as far below."], "caution": "Some of these results are doubtful; see the notes after them.", "values": {"mixing_energy_meV_per_atom": 40.0, "interaction_parameter_eV_per_shared_site": 0.426, "formation_energy_eV_per_atom": -0.406, "net_spin_moment_μB_per_atom": 1.9, "mean_sizes_of_spin_moments_in_atomic_spheres_μB": {"Mn": 3.96, "Fe": 3.3, "Pt": 0.42}, "density_g_per_cm3": 14.66, "volume_Å3_per_atom": 14.2, "volume_above_vegards_law_percent": 0.7, "mean_nearest_neighbour_distances_Å": {"Fe–Fe": 2.73, "Fe–Mn": 2.85, "Fe–Pt": 2.69, "Mn–Mn": 2.88, "Mn–Pt": 2.69}}, "structure": {"cell": {"a": 2.783, "c": 3.666}, "sites": [[{"Fe": 0.75, "Mn": 0.25}, "1a", 0, 0, 0], ["Pt", "1d", 0.5, 0.5, 0.5]], "relaxed_in": "r²SCAN", "starting_structure": "one between the relaxed FePt and MnPt, both begun in the structure of FePt, which is a measured one from the Crystallography Open Database"}, "ground_state": {"method": "r²SCAN", "program": "dft", "energy_above_hull_meV_per_atom": 40}, "notes_on_the_results": {"notes": ["One of its two starts of the spins gave no result, and may have been far lower, so its energies are only upper limits.", "The mixing energy takes the end members on the cell's own k-points, and would be 40.0 meV per atom with them on their usual meshes. In our tests on small cells of metals, the k-points left errors of up to 4 meV per atom in the mixing energy.", "The cell's spins were started in the ferromagnetic order that was found for FePt. Another cell, which was started in MnPt's order, gave no result. No other start was tried, so a lower state may exist, and a real alloy's spins may be disordered. The mixing energy is taken from each end member's own lowest state, which for MnPt is antiferromagnetic.", "The structure is the supercell's average, in FePt's symmetry, and the atoms lie up to 0.20 Å from its sites. A learned potential took the relaxation's first steps, and DFT finished it."]}, "run_times": {"this_property": ["r²SCAN single point, 34 runs: from 3 s (2 atoms, 294 k-points, spin-polarised) to 49 s (4 atoms, 1,296 k-points, spin-polarised, light settings) on 4 vCPUs, summing to 7.9 min.", "r²SCAN single point, 4 runs (spin-polarised): from 8 s (8 atoms, 648 k-points, light settings) to 56 s (4 atoms, 1,920 k-points) on 16 vCPUs, summing to 1.9 min.", "r²SCAN single point (8 atoms, 648 k-points, spin-polarised, light settings): 5 s on one H100 GPU.", "r²SCAN single point (64 atoms, 120 k-points, spin-polarised): 1.9 h on 32 vCPUs (AMD EPYC).", "r²SCAN relaxation, 9 runs (spin-polarised): from 7 s (2 atoms, 1,134 k-points, 2 steps) to 2.2 min (4 atoms, 640 k-points, 8 steps) on 4 vCPUs, summing to 6.5 min.", "r²SCAN relaxation, 6 runs (spin-polarised): from 25 s (2 atoms, 7,436 k-points, 5 steps) to 4.4 h (64 atoms, 48 k-points, 7 steps) on 16 vCPUs, summing to 4.5 h.", "r²SCAN single point with band energies (2 atoms, 7,776 k-points, bands at 603 k-points, spin-polarised): 26 s on 4 vCPUs (Intel Xeon).", "r²SCAN single point with band energies (4 atoms, 3,528 k-points, bands at 328 k-points, spin-polarised): 13 s on 16 vCPUs (AMD EPYC).", "r²SCAN single point with density of states (2 atoms, 5,324 k-points, spin-polarised): 51 s on 4 vCPUs (Intel Xeon Platinum 8375C).", "r²SCAN+SOC single point with density of states (2 atoms, 5,324 k-points): 25 s on 16 vCPUs (Intel Xeon).", "The learned potential PET-OMat, first guess at the structure, which DFT may not use (2 atoms): 11 s on 4 vCPUs (Intel Xeon).", "The learned potential PET-OMat, relaxations of the shaken end members, with the choice of their supercell, 2 runs (64 atoms): 19 to 23 s each on 4 vCPUs (Intel Xeon).", "icet and the learned potential PET-OMat, search for a special quasirandom structure, and its relaxation to start DFT from, 2 runs (64 atoms): 24 to 28 s each on 4 vCPUs (Intel Xeon).", "r²SCAN relaxation, unconverged (64 atoms, 48 k-points, spin-polarised, 6 steps): 2.1 h on 16 vCPUs (AMD EPYC).", "r²SCAN relaxation, with its SCF unconverged, 2 runs (64 atoms, 48 k-points, spin-polarised): 2.0 h and 14 h (3 steps) on 16 vCPUs (AMD EPYC).", "r²SCAN relaxation, out of memory (64 atoms, 48 k-points, spin-polarised): 9 s on 32 vCPUs (AMD EPYC).", "Together these used 422 vCPU-hours and 5 s of an H100.", "Of these, the runs added for a random alloy's supercell (methods run: r²SCAN, a learned potential) used 422 vCPU-hours and 5 s of an H100.", "A calculation may also rest on runs that weren't added for it.", "Its runs, timed or not, include those on its pure end members."]}}